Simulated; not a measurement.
{"formula": "YAg2ScO4", "space_group": "P-3m1", "property": "band gap", "method": {"name": "HSE06, without phonons or spin–orbit coupling, but for the values that name the coupling", "program": "dft", "known_error": "In our tests on 80 compounds of Cu or Ag, HSE06 missed the measured gap by 0.35 eV on average, and was usually too narrow."}, "values": {"band_gap_eV": 3.69, "gap_type": "indirect", "valence_top_at": "M", "conduction_bottom_at": "Γ", "least_direct_gap_eV": 4.27, "least_direct_gap_at": "M", "band_gap_with_spin_orbit_eV": 3.67}, "structure": {"cell": {"a": 3.357, "c": 12.421}, "sites": [["Ag", "2d", "1/3", "2/3", 0.2561], ["Y", "1a", 0, 0, 0], ["Sc", "1b", 0, 0, 0.5], ["O", "2d", "1/3", "2/3", 0.0898], ["O", "2d", "1/3", "2/3", 0.4225]], "relaxed_in": "r²SCAN", "starting_structure": "a calculated one from the Open Quantum Materials Database"}, "ground_state": {"method": "r²SCAN", "program": "dft", "energy_above_hull_meV_per_atom": 41, "band_gap_eV": 2.72, "magnetic_order": "none"}, "notes_on_the_results": {"notes": ["The gap with spin–orbit coupling is HSE06's, less the 0.02 eV that the coupling takes from the gap in r²SCAN on this structure."]}, "run_times": {"this_property": ["HSE06 single point with band energies (8 atoms, 98 k-points, bands at 6 k-points): 13 s on 16 vCPUs (AMD EPYC).", "r²SCAN+SOC single point with band energies (8 atoms, 98 k-points, with a search for the band edges over many further k-points): 9 s on 16 vCPUs (AMD EPYC).", "Together these used 5.9 vCPU-minutes.", "Of these, the runs added for a study of the band edges with spin–orbit coupling (methods run: r²SCAN+SOC) used 2.4 vCPU-minutes.", "A calculation may also rest on runs that weren't added for it."]}}